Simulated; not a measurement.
{"formula": "PtSiSb", "space_group": "Pbca", "property": "band gap under pressure", "method": {"name": "r²SCAN, from cells of slightly less and more volume with the shape and atoms relaxed, at 0 K", "program": "dft", "known_error": "In our tests of r²SCAN on nine mostly stiff crystals without moments, the gap's dE/d ln V was on average 1.0 eV from the measured one and its dE/dP 7 meV per GPa, though a soft crystal's error per GPa can be many times that."}, "notes": ["The slopes leave out spin–orbit coupling, which can change them."], "caution": "Some of these results are doubtful; see the notes after them.", "values": {"gap_slope_with_pressure_meV_per_GPa": 3.8, "gap_slope_with_log_volume_eV": -0.51, "least_direct_gap_slope_with_log_volume_eV": -0.76, "hydrostatic_bulk_modulus_GPa": 134}, "structure": {"cell": {"a": 6.358, "b": 6.375, "c": 11.552}, "sites": [["Pt", "8c", 0.0114, 0.1188, 0.1064], ["Si", "8c", 0.1449, 0.7344, 0.5739], ["Sb", "8c", 0.1161, 0.0066, 0.3271]], "relaxed_in": "r²SCAN", "starting_structure": "a measured one from the Crystallography Open Database"}, "ground_state": {"method": "r²SCAN", "program": "dft", "energy_above_hull_meV_per_atom": 0, "band_gap_eV": 0.21, "band_gap_with_spin_orbit_eV": 0.23, "magnetic_order": "none"}, "notes_on_the_results": {"notes": ["With 1% less and more volume (steps of 0.01 in ln V), and the shape and atoms relaxed, the pressure changes by +1.37 and −1.31 GPa, which is a bulk modulus of 134 GPa. Each 1% of volume changes a by 0.29%, b by 0.29% and c by 0.42%.", "The r²SCAN gap changes by +4 meV when squeezed and by −6 meV when stretched, so dE/d ln V is −0.51 eV and dE/dP is 3.8 meV per GPa.", "The least direct gap changes by +8 meV when squeezed and by −8 meV when stretched, so its dE/d ln V is −0.76 eV and its dE/dP is 5.7 meV per GPa.", "A slope of under 1 eV in the volume is within the method's error, so even its sign is unsure.", "The remaining notes are on the crystal's structure and ground state.", "The ground state's band edges weren't searched for again with spin–orbit coupling, so its gap with that may be too wide.", "Without spin–orbit coupling, a narrow gap in r²SCAN of a compound of Sb, Te, Hg or Tl can be too wide as well as too narrow."]}, "run_times": {"this_property": ["r²SCAN relaxation in a fixed cell, 6 runs (24 atoms, 90 k-points): from 15 s (1 step) to 37 s (5 steps) on 16 vCPUs (AMD EPYC), summing to 2.8 min.", "r²SCAN single point with band energies, 3 runs (24 atoms, bands at 88 k-points): from 24 s to 29 s (both of those: 75 k-points) on 16 vCPUs (AMD EPYC), summing to 80 s.", "Together these used 66 vCPU-minutes."]}}